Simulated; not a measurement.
{"formula": "CuGaS2", "space_group": "I-42d", "property": "effective masses", "method": {"name": "r²SCAN without spin–orbit coupling or phonons, as the bare bands' conductivity masses, averaged over each edge's carriers at 300 K", "program": "The DFT code and BoltzTraP2 26.3.1"}, "notes": ["A carrier's mass is the harmonic mean over directions.", "The distance to the next band is the least at one k-point, among the states within 0.1 eV of the edge.", "The remaining notes are on the crystal's structure and ground state.", "r²SCAN puts Cu's and Ag's filled d levels too high, so such a compound's gap is typically 0.6 to 1.1 eV too narrow, and can close."], "caution": "Some of these results are doubtful; see the notes after them.", "structure": {"cell": {"a": 5.319, "c": 10.513}, "sites": [["Cu", "4a", 0, 0, 0], ["Ga", "4b", 0, 0, 0.5], ["S", "8d", 0.2501, 0.25, 0.125]], "relaxed_in": "r²SCAN", "starting_structure": "a measured one from the Crystallography Open Database"}, "values": {"electron_mass_mₑ": 0.19, "electron_masses_by_direction_mₑ": {"in the ab plane": 0.19, "along c": 0.18}, "electron_density_of_states_mass_mₑ": 0.18, "effective_density_of_conduction_states_at_300_K_per_cm3": 1.9e+18, "conduction_bottom_at": "Γ", "distance_to_the_next_conduction_band_eV": 1.03, "hole_mass_mₑ": 0.91, "hole_masses_by_direction_mₑ": {"in the ab plane": 1.1, "along c": 0.71}, "hole_density_of_states_mass_mₑ": 0.94, "effective_density_of_valence_states_at_300_K_per_cm3": 2.3e+19, "valence_top_at": "Γ", "distance_to_the_next_valence_band_eV": 0.06}, "measured": ["Measured: electron mass 0.13 m_e (phase-shift-difference).", "Measured: hole mass 0.69 m_e (single crystal, Hall-effect analysis).", "Measured: hole mass 0.69 m_e (chalcopyrite)."], "ground_state": {"method": "r²SCAN", "program": "dft", "energy_above_hull_meV_per_atom": 0, "magnetic_order": "none"}, "notes_on_the_results": {"notes": ["The gap of these bands, 1.25 eV, is well under HSE06's with spin–orbit coupling, 2.14, so a light band's mass is probably too light."], "on_the_method": {"known_error": "These bands' gap is far from HSE06's, which our tests don't cover, and a light band's mass can then be off by a factor of two or more."}}, "run_times": {"this_property": ["r²SCAN single point with band energies, 4 runs (8 atoms, 75 k-points): from 7 s (bands at 46 k-points) to 17 s (bands at 193 k-points) on 4 vCPUs (AMD EPYC), summing to 42 s.", "r²SCAN single point with band energies, 2 runs (8 atoms, 75 k-points, bands at 320 k-points): 8 to 21 s each on 16 vCPUs.", "BoltzTraP2, band interpolation and Boltzmann transport (8 atoms, 4 bands, 391 irreducible k-points): 19 s on 4 vCPUs (AMD EPYC).", "Together these used 12 vCPU-minutes."]}}